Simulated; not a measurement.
{"formula": "ZnSnSb2", "space_group": "I-42d", "property": "point defect", "of": {"defect": "Sn vacancy"}, "method": {"name": "r²SCAN+rVV10 supercell at one k-point, searched from several starting structures in PBEsol, corrected for its size, and set against HSE06's band edges", "program": "VASP 6.6.1, with our DFT code for the band edges and the permittivity, and pydefect 0.10.1 for the correction", "known_error": "This sort of defect wasn't checked systematically, but donors' levels deeper than 0.1 eV were 0.4 eV from measured ones on average, and anion vacancies' 0.6 eV; formation energies were 0.5 eV off for Schottky and Frenkel pairs, nearly all in halides, and a like calculation of neutral oxygen vacancies was 0.8 eV off."}, "notes": ["At a charge of −2 or above, the vacancy's holes can bond the anions around it in many ways. So further starting structures brought those anions together, or moved one towards the empty site. The most promising new structures, if any, were also relaxed in r²SCAN+rVV10, and count where it finds them clearly lower. A still lower one isn't ruled out.", "The remaining notes are on the crystal's structure and ground state.", "With spin–orbit coupling a gap in r²SCAN+rVV10 is usually too narrow, so it needn't be nearer the real one than the gap without."], "caution": "Some of these results are doubtful; see the notes after them.", "structure": {"cell": {"a": 6.277, "c": 12.607}, "sites": [["Zn", "4a", 0, 0, 0], ["Sn", "4b", 0, 0, 0.5], ["Sb", "8d", 0.2234, 0.25, 0.125]], "relaxed_in": "r²SCAN+rVV10", "starting_structure": "a calculated one from the Materials Project"}, "values": {"host_band_gap_eV": 0.57, "stable_charges": [0], "further_charges_may_be_stable": true, "transition_levels": [], "formation_energy_with_fermi_level_at_valence_band_top_eV": {"0": 1.35, "-1": 2.28, "-2": 2.76, "-3": 3.37, "-4": 4.21}, "formation_energy_with_fermi_level_in_mid_gap_eV": 1.35, "growth_for_these_energies": {"favours_the_defect": "most", "chemical_potentials_from_elements_at_0_K_eV": {"Sn": -0.16}, "in_equilibrium_with": ["solid ZnSb₂ (structure by analogy)"]}, "opposite_growth": {"chemical_potentials_from_elements_at_0_K_eV": {"Sn": 0.0}, "in_equilibrium_with": ["elemental Sn"], "adds_to_formation_energy_eV": 0.16}}, "ground_state": {"method": "r²SCAN+rVV10", "program": "our DFT code", "energy_above_hull_meV_per_atom": 0, "magnetic_order": "none"}, "notes_on_the_results": {"notes": ["Charges from +2 to −4 were calculated, in a supercell of 48 atoms whose images lie 11.8 Å apart. There, at one mean-value k-point, away from Γ, VASP relaxed 36 defect structures with PBEsol, and then, with r²SCAN+rVV10, the best at each charge that the defect held. A relaxation stops, often at its first step in the second functional, once it is predicted to gain under 4 meV more in the first or 8 meV in the second, and that gain is counted. One that runs out of steps may have up to 50 meV left. The size correction (after Kumagai and Oba) uses a static permittivity of 15.2 to 15.4 by axis, from our DFT code's perturbation theory with r²SCAN. That functional gives this crystal a direct gap of only 0.26 eV, so the permittivity is a rough one, from a coarse k-mesh that avoids the points of high symmetry.", "Aligned by the mean electrostatic potential, HSE06's valence-band top lies 0.15 eV below r²SCAN+rVV10's, and its conduction-band bottom 0.19 eV above r²SCAN+rVV10's, whose gap is 0.24 eV with the supercell's settings. Spin–orbit coupling is left out, and may narrow that gap by up to a few tenths of an eV. Unless it is said below, a deep level stays put while those edges move, so its depth changes by that edge's shift.", "The defect is neutral at every Fermi level, with no level in the gap. No positive state was found to be stable in the gap (though the crossing (+2/0) lies only 0.43 eV inside the valence band). No negative state was found to be stable in the gap (though the crossing (0/−2) lies only 0.13 eV inside the conduction band).", "At a charge of 0, one Sb atom nearby moves 2.5 Å, into the empty site, and then has 3 Sb at 2.86 to 2.89 Å.", "At a charge of −2 it or the atoms near it can rearrange, but the best such structure that was found misses being stable by 0.26 eV where it comes nearest: one Sb atom nearby moves 1.5 Å towards the site, and then has 1 Zn at 2.76 Å, 3 Sb at 2.97 to 3.37 Å and 1 Sn at 3.13 Å.", "With the Fermi level at the conduction-band bottom, Zn on Sn's site and a distant vacancy of Zn together cost 1.1 eV less, so there this vacancy may turn into such a pair.", "These numbers aren't settled, and are only for information. With the Fermi level at the valence-band top, the formation energy came out at 2.20 eV at a charge of +2.", "The size correction reaches 2.5 eV, so the energy at a charge of −3 and −4 is less sure. At a charge of 0 it has in effect become Sb on Sn's site beside a vacancy of Sb. No barrier to that change was calculated, so a plain vacancy may persist, with other levels. Only the nearest neighbours are listed, so longer bonds may be left out.", "The remaining notes are on the crystal's structure and ground state.", "In r²SCAN+rVV10, a gap as narrow as this crystal's is often half the real one, or less."]}, "run_times": {"this_property": ["Our DFT code, r²SCAN single point, 2 runs (8 atoms): 7 s (36 k-points) and 10 s (147 k-points) on 4 vCPUs (AMD EPYC).", "Our DFT code, r²SCAN single point with band energies, 5 runs (8 atoms): from 10 s (75 k-points, bands at 4 k-points) to 23 s (5×5×5 k-mesh, bands at 61 k-points) on 4 vCPUs (AMD EPYC), summing to 68 s.", "Our DFT code, HSE06 single point with band energies, 2 runs (8 atoms, 75 k-points, bands at 3 k-points): 73 s to 1.9 min each on 16 vCPUs (AMD EPYC).", "Our DFT code, r²SCAN DFPT permittivity and Born charges with their ground state (8 atoms, 32 k-points): 4.1 min on 4 vCPUs (AMD EPYC).", "Our DFT code, r²SCAN DFPT Γ-point phonons with their ground state (8 atoms, 32 k-points): 21 min on 4 vCPUs (AMD EPYC).", "pydefect, finite-size charge corrections, 35 runs: 2 to 3 s each on 4 vCPUs, summing to 73 s.", "Its runs, timed or not, include those on the perfect crystal, and any on an element, but not those behind its hull of competing phases."]}}